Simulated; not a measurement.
{"formula": "TlMgVBr6", "space_group": "C2", "property": "effective masses", "method": {"name": "r²SCAN+U+rVV10 without spin–orbit coupling or phonons, as the bare bands' conductivity masses, averaged over each edge's carriers at 300 K", "program": "The DFT code and BoltzTraP2 26.3.1"}, "notes": ["A carrier's mass is the harmonic mean over directions.", "The distance to the next band is the least at one k-point, among the states within 0.1 eV of the edge.", "A density-of-states mass is that of one band with both spins which would hold as many carriers.", "Spin–orbit coupling on its heavy atoms can change the masses markedly.", "The moments are held in their order, which a real crystal may have lost at 300 K. Another order, even of nearly the same energy, can halve or double a heavy mass.", "These masses can depend strongly on the U, and with the same U two codes differed by a quarter in one of our tests. Real carriers in such a crystal may hop as small polarons, which are left out.", "Coordinates of k are in the reciprocal axes of the conventional cell.", "The remaining notes are on the crystal's structure and ground state.", "In our tests on five chlorides and bromides, the gap in r²SCAN with a U was up to 1.5 eV too narrow.", "r²SCAN+U+rVV10 can choose the wrong magnetic order, or give one to a crystal that really has none.", "With a U, an order of the d orbitals can distort a crystal far more than it really does."], "caution": "Some of these results are doubtful; see the notes after them.", "values": {"electron_mass_mₑ": 3.1, "electron_masses_by_direction_mₑ": {"along [101]": 1.6, "at 4° from [10−1]": 4.6, "along b": 7.6}, "electron_density_of_states_mass_mₑ": 1.8, "effective_density_of_conduction_states_at_300_K_per_cm3": 6.2e+19, "conduction_bottom_at": "zone-boundary point k = (0, 1, 0.5)", "distance_to_the_next_conduction_band_of_its_spin_eV": 1.17, "distance_to_the_conduction_bottom_of_the_other_spin_eV": 1.27, "hole_mass_mₑ": 2.2, "hole_masses_by_direction_mₑ": {"at 5° from the normal to the ab plane": 1.4, "at 5° from a": 2.2, "along b": 6.0}, "hole_density_of_states_mass_mₑ": 2.5, "effective_density_of_valence_states_at_300_K_per_cm3": 9.7e+19, "valence_top_at": "zone-boundary point k = (0, 0, 0.5)", "distance_to_the_next_valence_band_of_its_spin_eV": 0.14, "distance_to_the_valence_top_of_the_other_spin_eV": 0.01}, "structure": {"cell": {"a": 6.77, "b": 11.707, "c": 7.051, "beta": 90.64}, "sites": [["Tl", "2a", 0, 0, 0], ["Mg", "2b", 0, 0.3323, 0.5], ["V", "2b", 0, 0.6676, 0.5], ["Br", "4c", 0.1228, 0.5047, 0.7144], ["Br", "4c", 0.1789, 0.8092, 0.7126], ["Br", "4c", 0.1942, 0.1818, 0.7116]], "relaxed_in": "r²SCAN+U+rVV10 (U = 1 eV on V)", "starting_structure": "a calculated one from the Alexandria database"}, "ground_state": {"method": "r²SCAN+U+rVV10", "program": "dft", "energy_above_hull_meV_per_atom": 40, "magnetic_order": "ferromagnetic", "kind_of_order_is_decided_in_this_method": false}, "notes_on_the_results": {"notes": ["The gap of these bands, 1.18 eV, is well under HSE06's, 2.05, but HSE06 can overstate the gaps of such compounds, so either may be the nearer.", "The remaining notes are on the crystal's structure and ground state.", "The crystal's relaxation began in space group P312 with 9 atoms in the primitive cell, and didn't keep that symmetry.", "The magnetic order is undecided, since the lowest states are too close to rank with confidence.", "The gap depends on the order: in r²SCAN+U+rVV10 and on the same k-points, another state, with opposed spins and no net moment, has a gap that is 0.08 eV wider."], "on_the_method": {"known_error": "We have no test on magnets or on bands as narrow as its electrons', whose masses depend strongly on the functional and the U, and whose real carriers often hop as small polarons."}}, "run_times": {"this_property": ["r²SCAN+U+rVV10 single point with band energies, 5 runs (9 atoms, 160 k-points, spin-polarised): from 26 s (bands at 55 k-points) to 74 s (bands at 281 k-points) on 16 vCPUs (Intel Xeon), summing to 4.5 min.", "BoltzTraP2, band interpolation and Boltzmann transport (9 atoms, 5 bands, 555 irreducible k-points): 4 s on 4 vCPUs (AMD EPYC).", "Together these used 72 vCPU-minutes."]}}